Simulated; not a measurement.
{"formula": "V2MnFe", "space_group": "P4/mmm", "property": "magnetic ground state among collinear orders", "method": {"name": "r²SCAN", "program": "dft", "known_error": "On metals of V to Ni other than oxides and halides in our tests, it told rightly whether a magnet has a net moment or is an antiferromagnet in 82 of 96, made strong magnets' net moments 14% too large on average, and gave moments to 13 of 22 that have no magnetic order. Its competing phases and elements may have used any of our builds. Put on one zero, their energies agreed within 0.13 meV per atom in nine of ten, but about one magnetic run in fifty ended in another state."}, "notes": ["The moments are spins alone, and a site's is that within a sphere whose radius is about 0.4 of its atom's shortest bond.", "The polarisation is averaged over about 0.1 eV.", "Moments that are too large can reverse the polarisation's sign, as they do in iron.", "r²SCAN puts the magnetic metals Cr, Fe and Co too low in energy beside many of their compounds, so one that has been made can seem unstable, most of all where that element is among its competing phases.", "In our tests r²SCAN made most magnetic metals' net moments too large, a few by over half. A weak moment can be several times too large, and even a large one may not be real.", "r²SCAN's large moments on V made several metals' volumes over 5% too large in our tests."], "caution": "Some of these results are doubtful; see the notes after them.", "structure": {"cell": {"a": 2.98, "c": 5.973}, "sites": [["V", "2g", 0, 0, 0.2538], ["Mn", "1c", 0.5, 0.5, 0], ["Fe", "1d", 0.5, 0.5, 0.5]], "relaxed_in": "r²SCAN", "starting_structure": "a calculated one from the Alexandria database"}, "values": {"magnetic_order": "ferrimagnetic", "kind_of_order_is_decided_in_this_method": true, "net_moment_μB_per_formula_unit": 1.0, "magnetisation_T": 0.22, "site_moments_μB": {"V": -1.86, "Mn": 2.96, "Fe": 2.63}, "spin_polarisation_at_fermi_level_percent": 50, "list_of_orders": [{"order": "the ground state's order (spins opposed in all of the Fe–V pairs at 2.57 Å, none of the Mn–Mn pairs at 2.98 Å and none of the Fe–Fe pairs at 2.98 Å)", "energy_meV_per_magnetic_atom": 0}, {"order": "spins opposed in half of the Mn–Mn pairs at 2.98 Å and half of the Fe–Fe pairs at 2.98 Å (no moment on V, 0.2 μB on Mn and 1.9 μB on Fe)", "energy_meV_per_magnetic_atom": 219}, {"order": "spins opposed in half of the Fe–Fe pairs at 2.98 Å (no moment on V, no moment on Mn and 2.0 μB on Fe)", "energy_meV_per_magnetic_atom": 222}]}, "ground_state": {"method": "r²SCAN", "program": "dft", "energy_above_hull_meV_per_atom": 15}, "notes_on_the_results": {"notes": ["By their coarse meshes of k-points, the list's energies can be several meV off.", "Spins are opposed in all of the Fe–V pairs at 2.57 Å and in all of the Mn–V pairs at 2.60 Å.", "This is the lowest state found from 19 collinear starts. The list's distances and energies, per V or Mn or Fe atom, are from rougher runs with fewer k-points, on the structure relaxed from parallel spins. Some spins of a parallel start turned over by themselves, so there is no relaxed parallel state to compare with. The list leaves out further states, from +233 up."]}}